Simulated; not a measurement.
{"material": "Ru on Ga₂AsSb(001)", "family": "semiconductors under one contact", "design": {"semiconductor": "Ga2AsSb", "face": "(001)", "contact": "Ru"}, "name": "Ru on Ga₂AsSb(001)", "semiconductor": "Ga2AsSb", "semiconductor_face": "(001)", "contact": "Ru", "contact_structure": "hcp", "contact_space_group": "P6_3/mmc", "spin": "none, so any magnetic order is left out", "terminating_element": null, "segregated_element": null, "method": "Periodic cells of alternating semiconductor and contact, each with two interfaces and its own orientation of the contact, which takes the strain. The learned potential PET-MAD chose each cell's endings and arrangement. Our DFT code then relaxed all but the semiconductor's middle in r²SCAN (PAW, 480 eV). A barrier joins r²SCAN's Fermi level to the bulk's HSE06 band edges through the electrostatic potential in that middle, with spin–orbit coupling in the valence edge. It and the interface energy are means of the cell's two interfaces. The interface energy is against the bulk semiconductor and the strained contact, whose strain energy is the learned potential's, at the chemical potentials given, which are in the middle of any range that is left free, and against the pure element for any added atoms. That with no reservoir has each cell at the potentials that favour it least, of those that the two crystals allow with the difference between the two mixed elements held as given. A relaxation has settled once its forces are under 0.12 eV/Å and the next step promises under 0.03 eV, or once they are under 0.35 eV/Å and two steps have gained under 0.03 eV.", "check_against_measurements": {"summary": "The calculated electron barriers were compared with 84 published values, for cleanly laid metals and a few silicides on 16 semiconductors, and their difference between two semiconductors under one contact was 0.42 eV off (root mean square), or 0.38 eV without two partly finished cases. Diamond, SiC, GaN and ZnO were then set aside, as their barriers had been 0.6 to 1.2 eV off in separate checks of changing the contact, and on the other eleven it was 0.30 eV off, against 0.58 eV for predicting none, with barriers that were 0.16 eV too low on average, and nearly 0.4 eV on ZnS, ZnTe and CdTe. The difference between two contacts on one III–V crystal was worse than predicting none, and so was that between two nitrides or other such compounds on Si or Ge. On Ge, counting a later comparison, six of the seven contacts that were calculated under 0.35 eV measure 0.49 to 0.60. The ordered alloys, InAs, GaSb, AlSb, AlP, BP, BAs, BeTe, CdSe, the polar faces of CdS, compound contacts on any of these but Si and Ge, hole barriers, interface energies and the effect of changing the face are unchecked.", "properties": {"electron barrier": {"bar": "missed, with an error in a change of 0.42 eV, against a bar of 0.40 and 1.50 for predicting no change, once two partly finished cases are counted", "least_change_taken_as_resolved": "0.45 eV"}}, "failed": {"a barrier's change between two contacts on one III–V crystal": "an error in a change of 0.22 eV, against a bar of 0.40 and 0.17 for predicting no change", "a barrier's change between two nitrides or other such compounds on Si or Ge": "an error in a change of 0.36 eV, against a bar of 0.40 and 0.26 for predicting no change"}}, "notes": ["with one cell, the barrier is that of the arrangement found, and another search could give a different one", "arsenic's chemical potential is against its layers as r²SCAN relaxed them, which lie much further apart than in grey arsenic", "every interface is clean and at 0 K; the search lets the outer 3 to 4 Å of each crystal mix, which for a reactive metal can take up most or all of the contact, as that may be only 11 Å thick", "the search is short and can miss the lowest arrangement, and the barriers have no image lowering or band bending", "the k-mesh is shifted to leave out the zone's centre, so states at a band's very edge aren't sampled; a negative barrier means that the Fermi level lies in the band, and its size is rough", "VASP supplied the band edges' small steps from the k-mesh to the true extrema, and the spin–orbit shift", "the two mixed elements' chemical potentials differ as the energies of formation of GaAs and GaSb do, or as nearly as the contact allows", "Ga₂AsSb is an ordered crystal, which stands for the alloy with equal parts", "a parent compound's calculated gap is 0.2 to 0.4 eV too narrow, so this crystal's is probably narrower than the real alloy's"], "caution": "Some of these results are doubtful; see the notes after them.", "electron_barrier_eV": 0.14, "hole_barrier_eV": 0.28, "hse06_band_gap_eV": 0.41, "interface_energy_J_per_m2": 0.9, "interface_energy_with_no_reservoir_J_per_m2": 0.99, "values_are": "means over the cells", "cells_without_a_result": 0, "barrier_standard_error_eV": 0.14, "barrier_standard_error_is": "from the 0.14 eV by which such a contact's cells usually scatter", "chemical_potentials_against_the_elements_eV": {"Ga": -0.2, "As": -0.63, "Sb": -0.2, "Ru": 0.0}, "cells": [{"contact_face": "(10-10)", "contact_strains_percent": [3.0, -2.0], "area_angstrom2": 69.7, "formula": "As14Ga34Ru71Sb16", "electron_barrier_eV": 0.14, "hole_barrier_eV": 0.28, "interface_energy_J_per_m2": 0.9, "rough_electron_barriers_at_the_semiconductors_upper_and_lower_faces_from_the_field_in_its_middle_eV": [0.2, 0.07], "depth_of_the_deepest_atom_whose_bonding_differs_from_the_bulks_angstrom": 4.3, "k_mesh": [4, 4, 1], "largest_force_eV_per_angstrom": 0.052, "relaxation_settled": true, "thickest_mixed_layer_angstrom": 0.8, "contact_atoms": 71, "contact_atoms_over_3.6_angstrom_from_the_semiconductors": 41, "structure_from_the_learned_potential": {"lattice_angstrom": [[8.351, 0.0, 0.0], [0.0, 8.351, 0.0], [-4.175, -2.169, 36.381]], "species": ["Ru", "Ru", "Ru", "Ru", "Ru", "Ru", "Ru", "Ru", "Ru", "Ru", "Ru", "Ru", "Ga", "Ru", "Ru", "Ru", "Ru", "Ga", "Ga", "Ga", "Ga", "Ga", "Ru", "Sb", "Sb", "Sb", "Sb", "Ga", "Ga", "Ga", "Ga", "As", "As", "As", "As", "Ga", "Ga", "Ga", "Ga", "Sb", "Sb", "Sb", "Sb", "Ga", "Ga", "Ga", "Ga", "As", "As", "As", "As", "Ga", "Ga", "Ga", "Ga", "Sb", "Sb", "Sb", "Sb", "Ga", "Ga", "Ga", "Ga", "As", "As", "As", "As", "Ga", "Ga", "Ga", "Ga", "Sb", "Sb", "Sb", "Sb", "Ga", "Ga", "Ga", "Ga", "As", "As", "Ru", "Ru", "Ru", "Ru", "Ru", "Ru", "Ru", "Ru", "Ru", "Ru", "Ru", "Ru", "Ru", "Ru", "Ru", "Ru", "Ru", "Ru", "Ru", "Ru", "Ru", "Ru", "Ru", "Ru", "Ru", "Ru", "Ru", "Ru", "Ru", "Ru", "Ru", "Ru", "Ru", "Ru", "Ru", "Ru", "Ru", "Ru", "Ru", "Ru", "Ru", "Ru", "Ru", "Ru", "Ru", "Ru", "Ru", "Ru", "Ru", "Ru", "Ru", "Ru", "Ru", "Ru"], "cartesian_positions_angstrom": [[0.666, 6.359, -15.279], [3.499, 6.355, -15.269], [0.67, 2.179, -15.23], [3.528, 2.185, -15.2], [6.271, 2.169, -15.201], [6.278, 6.356, -15.173], [4.884, 4.275, -14.551], [7.664, 4.256, -14.551], [4.88, 0.076, -14.525], [2.09, 4.239, -14.524], [7.702, 0.083, -14.507], [2.07, 0.167, -14.506], [2.004, 6.47, -13.079], [7.659, 2.103, -12.887], [4.986, 2.158, -12.838], [7.846, 6.305, -12.744], [4.628, 6.348, -12.662], [3.504, 4.166, -12.389], [3.452, 0.163, -12.362], [0.683, 4.17, -12.367], [6.274, 4.364, -12.324], [6.345, 8.287, -12.306], [2.107, 2.19, -12.274], [0.231, 1.965, -10.412], [4.02, 2.127, -10.326], [0.494, 6.302, -10.259], [3.645, 6.29, -10.182], [0.071, 4.106, -8.766], [0.066, 0.008, -8.634], [4.11, 0.057, -8.65], [4.117, 4.173, -8.63], [6.262, 8.348, -7.354], [6.29, 4.187, -7.389], [2.092, 0.034, -7.197], [2.065, 4.15, -7.242], [6.267, 6.254, -5.944], [6.266, 2.107, -5.948], [2.086, 6.253, -5.886], [2.085, 2.109, -5.854], [8.351, 6.264, -4.326], [0.0, 2.088, -4.326], [4.176, 6.264, -4.326], [4.176, 2.088, -4.326], [0.0, 0.0, -2.748], [0.0, 4.176, -2.748], [4.176, 0.0, -2.748], [4.176, 4.176, -2.748], [6.264, 8.351, -1.374], [6.264, 4.176, -1.374], [2.088, 0.0, -1.374], [2.088, 4.176, -1.374], [6.264, 6.264, 0.0], [6.264, 2.088, 0.0], [2.088, 6.264, 0.0], [2.088, 2.088, 0.0], [8.351, 6.264, 1.579], [0.0, 2.088, 1.579], [4.176, 6.264, 1.579], [4.176, 2.088, 1.579], [0.0, 0.0, 3.158], [0.0, 4.176, 3.158], [4.176, 0.0, 3.158], [4.176, 4.176, 3.158], [6.264, 8.351, 4.531], [6.264, 4.176, 4.531], [2.088, 0.0, 4.531], [2.088, 4.176, 4.531], [6.263, 6.263, 5.902], [6.263, 2.088, 5.902], [2.086, 6.266, 5.922], [2.086, 2.09, 5.922], [0.007, 6.247, 7.538], [0.007, 2.07, 7.538], [4.168, 2.099, 7.537], [4.168, 6.275, 7.537], [0.756, 0.006, 9.478], [3.419, 4.182, 9.481], [3.419, 0.007, 9.481], [0.756, 4.182, 9.479], [6.263, 0.005, 9.8], [6.263, 4.181, 9.799], [7.696, 6.274, 10.145], [7.696, 2.098, 10.144], [4.831, 2.091, 10.144], [4.831, 6.267, 10.144], [2.089, 6.272, 10.283], [2.089, 2.096, 10.283], [7.681, 0.01, 11.844], [7.681, 4.186, 11.844], [4.847, 0.008, 11.846], [4.847, 4.184, 11.846], [2.087, 0.009, 11.894], [2.087, 4.185, 11.894], [6.264, 6.273, 12.512], [6.264, 2.097, 12.511], [0.691, 6.273, 12.544], [0.691, 2.098, 12.543], [3.482, 2.097, 12.544], [3.482, 6.272, 12.545], [3.473, 4.185, 14.152], [3.472, 0.009, 14.152], [0.703, 4.185, 14.152], [0.704, 0.009, 14.152], [6.266, 4.185, 14.111], [6.266, 0.009, 14.112], [2.089, 6.272, 14.913], [2.088, 2.097, 14.91], [7.653, 6.274, 14.912], [7.653, 2.097, 14.909], [4.879, 6.274, 14.91], [4.879, 2.096, 14.908], [2.088, 4.185, 16.483], [2.089, 0.01, 16.483], [7.66, 4.186, 16.478], [7.655, 0.01, 16.484], [4.874, 4.186, 16.476], [4.879, 0.009, 16.483], [0.697, 6.274, 17.24], [0.696, 2.097, 17.24], [6.268, 6.27, 17.239], [6.268, 2.102, 17.232], [3.482, 6.273, 17.239], [3.484, 2.098, 17.234], [0.694, 4.192, 18.82], [0.688, 0.003, 18.824], [6.27, 4.186, 18.815], [6.272, 0.011, 18.807], [3.48, 4.186, 18.816], [3.498, 0.008, 18.813], [7.648, 6.284, 19.601], [7.662, 2.091, 19.571], [4.873, 6.28, 19.57], [4.873, 2.092, 19.56], [2.109, 6.271, 19.606], [2.094, 2.092, 19.584]]}, "structure_relaxed_in_r2scan": {"lattice_angstrom": [[8.351, 0.0, 0.0], [0.0, 8.351, 0.0], [-4.163, -2.173, 36.316]], "species": ["Ru", "Ru", "Ru", "Ru", "Ru", "Ru", "Ru", "Ru", "Ru", "Ru", "Ru", "Ru", "Ga", "Ru", "Ru", "Ru", "Ru", "Ga", "Ga", "Ga", "Ga", "Ga", "Ru", "Sb", "Sb", "Sb", "Sb", "Ga", "Ga", "Ga", "Ga", "As", "As", "As", "As", "Ga", "Ga", "Ga", "Ga", "Sb", "Sb", "Sb", "Sb", "Ga", "Ga", "Ga", "Ga", "As", "As", "As", "As", "Ga", "Ga", "Ga", "Ga", "Sb", "Sb", "Sb", "Sb", "Ga", "Ga", "Ga", "Ga", "As", "As", "As", "As", "Ga", "Ga", "Ga", "Ga", "Sb", "Sb", "Sb", "Sb", "Ga", "Ga", "Ga", "Ga", "As", "As", "Ru", "Ru", "Ru", "Ru", "Ru", "Ru", "Ru", "Ru", "Ru", "Ru", "Ru", "Ru", "Ru", "Ru", "Ru", "Ru", "Ru", "Ru", "Ru", "Ru", "Ru", "Ru", "Ru", "Ru", "Ru", "Ru", "Ru", "Ru", "Ru", "Ru", "Ru", "Ru", "Ru", "Ru", "Ru", "Ru", "Ru", "Ru", "Ru", "Ru", "Ru", "Ru", "Ru", "Ru", "Ru", "Ru", "Ru", "Ru", "Ru", "Ru", "Ru", "Ru", "Ru", "Ru"], "cartesian_positions_angstrom": [[0.624, 6.367, -15.262], [3.519, 6.36, -15.247], [0.649, 2.178, -15.183], [3.504, 2.187, -15.16], [6.26, 2.176, -15.195], [6.261, 6.366, -15.088], [4.874, 4.268, -14.519], [7.643, 4.261, -14.514], [4.869, 0.089, -14.495], [2.077, 4.244, -14.504], [7.671, 0.098, -14.476], [2.051, 0.157, -14.481], [2.012, 6.437, -13.119], [7.613, 2.126, -12.853], [4.998, 2.173, -12.812], [7.82, 6.333, -12.764], [4.687, 6.355, -12.702], [3.481, 4.193, -12.37], [3.42, 0.149, -12.361], [0.698, 4.176, -12.36], [6.274, 4.376, -12.283], [6.328, 8.306, -12.247], [2.122, 2.197, -12.341], [0.269, 1.941, -10.442], [3.982, 2.124, -10.344], [0.539, 6.281, -10.291], [3.629, 6.278, -10.216], [0.08, 4.072, -8.798], [0.064, -0.014, -8.661], [4.112, 0.043, -8.669], [4.126, 4.17, -8.644], [6.263, 8.343, -7.355], [6.298, 4.182, -7.387], [2.088, 0.019, -7.212], [2.067, 4.143, -7.253], [6.268, 6.248, -5.943], [6.268, 2.101, -5.952], [2.085, 6.243, -5.892], [2.085, 2.098, -5.866], [8.351, 6.264, -4.326], [0.0, 2.088, -4.326], [4.176, 6.264, -4.326], [4.176, 2.088, -4.326], [0.0, 0.0, -2.748], [0.0, 4.176, -2.748], [4.176, 0.0, -2.748], [4.176, 4.176, -2.748], [6.264, 8.351, -1.374], [6.264, 4.176, -1.374], [2.088, 0.0, -1.374], [2.088, 4.176, -1.374], [6.264, 6.264, 0.0], [6.264, 2.088, 0.0], [2.088, 6.264, 0.0], [2.088, 2.088, 0.0], [8.351, 6.264, 1.579], [0.0, 2.088, 1.579], [4.176, 6.264, 1.579], [4.176, 2.088, 1.579], [0.0, 0.0, 3.158], [0.0, 4.176, 3.158], [4.176, 0.0, 3.158], [4.176, 4.176, 3.158], [6.264, 8.351, 4.531], [6.264, 4.176, 4.531], [2.088, 0.0, 4.531], [2.088, 4.176, 4.531], [6.265, 6.264, 5.916], [6.265, 2.087, 5.916], [2.089, 6.264, 5.95], [2.089, 2.089, 5.95], [-0.012, 6.269, 7.531], [-0.012, 2.084, 7.531], [4.191, 2.085, 7.532], [4.19, 6.27, 7.531], [0.773, 0.008, 9.478], [3.41, 4.185, 9.478], [3.411, 0.008, 9.479], [0.773, 4.184, 9.479], [6.267, 0.009, 9.811], [6.267, 4.185, 9.812], [7.71, 6.273, 10.14], [7.71, 2.098, 10.139], [4.825, 2.099, 10.14], [4.825, 6.271, 10.139], [2.092, 6.272, 10.309], [2.093, 2.098, 10.307], [7.681, 0.011, 11.85], [7.683, 4.185, 11.85], [4.852, 0.01, 11.851], [4.85, 4.186, 11.851], [2.091, 0.01, 11.906], [2.091, 4.185, 11.907], [6.267, 6.273, 12.49], [6.268, 2.099, 12.489], [0.699, 6.274, 12.549], [0.7, 2.098, 12.55], [3.482, 2.097, 12.554], [3.481, 6.275, 12.554], [3.472, 4.186, 14.133], [3.468, 0.009, 14.135], [0.707, 4.186, 14.132], [0.712, 0.01, 14.133], [6.266, 4.186, 14.082], [6.268, 0.011, 14.084], [2.089, 6.273, 14.901], [2.091, 2.098, 14.902], [7.655, 6.275, 14.897], [7.655, 2.099, 14.896], [4.88, 6.274, 14.896], [4.878, 2.098, 14.895], [2.089, 4.186, 16.462], [2.091, 0.008, 16.459], [7.659, 4.187, 16.474], [7.654, 0.01, 16.477], [4.875, 4.186, 16.472], [4.882, 0.01, 16.477], [0.694, 6.274, 17.216], [0.698, 2.096, 17.214], [6.27, 6.274, 17.217], [6.268, 2.098, 17.212], [3.484, 6.275, 17.217], [3.485, 2.099, 17.213], [0.682, 4.192, 18.783], [0.699, 0.005, 18.804], [6.268, 4.187, 18.802], [6.269, 0.015, 18.794], [3.489, 4.186, 18.778], [3.478, 0.008, 18.792], [7.642, 6.287, 19.591], [7.661, 2.084, 19.556], [4.874, 6.287, 19.552], [4.873, 2.083, 19.549], [2.099, 6.254, 19.577], [2.097, 2.115, 19.562]]}}], "notes_on_the_results": {"notes": ["at electron barriers under 0.19 eV the Fermi level is inside r²SCAN's own conduction band, whose electrons may hold the barrier up", "the search could add or remove atoms at the chemical potentials given, as if from a reservoir, and the interface energy includes what that gained; had the two crystals been their only source, with pure elements left over or the alloy's proportions shifted, the same cells would give 0.99 J/m², or less if those elements reacted in turn", "along (001) this ordered alloy is a stack of pure planes, and the search tried only three of each face's four endings, so which parent compound's layer meets the contact, and a surplus of up to a plane, may come from that limit or from only a slight preference"]}, "run_times": ["structure search with the learned potential PET-MAD, 6 runs (135 to 226 atoms): 551 to 1,182 s each on 16 vCPUs (AMD EPYC, Intel Xeon).", "r²SCAN relaxation in our DFT code (135 atoms): 298 s on 16 vCPUs (Intel Xeon).", "r²SCAN single point in our DFT code (135 atoms): 1,329 s on 16 vCPUs (AMD EPYC)."]}